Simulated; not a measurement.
{"formula": "SrPdGa3", "space_group": "Cmcm", "property": "electron–phonon coupling and superconductivity", "method": {"name": "Harmonic phonons and their coupling to the electrons by linear response in r²SCAN, without spin–orbit coupling, and then the isotropic Eliashberg equations, with an assumed μ* of 0.13, the conventional value (arXiv:cond-mat/9604124), which we take at the phonons' root mean square energy", "program": "dft", "known_error": "In our tests on 39 superconductors it gave 0.3 to 5.5 times the measured transition temperature, and typically 1.3 times, on 20 its λ was typically 1.5 times the value inferred from experiment, and a few metals that hardly superconduct, or don't, got transitions of up to 12 K."}, "notes": ["The mesh of phonons stands for a supercell 12 Å wide. The electrons' smearing of 0.4 eV, with which the phonons were calculated, can hide a weak charge-density wave. For the sums over the Fermi surface, the phonons and their coupling were interpolated onto a much denser mesh.", "With an eighth of the points on the mesh for the Fermi surface, λ comes out within 1%. The full mesh's density of states is within 3% of the converged one. The phonons' own mesh wasn't refined. At q = (0, 0, 0.5), q = (0, 1, 0.5) and q = (0.5, 0.5, 0) in the reciprocal axes of the cell that is given, where a distortion would double the primitive cell, the phonons are merely interpolated, so an instability there could be missed.", "A transition temperature of zero means that none was found down to 0.1 K."], "values": {"electron_phonon_coupling_lambda": 0.32, "lambda_by_the_element_that_moves": {"Sr": 0.06, "Pd": 0.07, "Ga": 0.19}, "three_lowest_branches_share_of_lambda_percent": 19, "most_strongly_coupled_share_of_the_zone_that_gives_half_of_lambda_percent": 45, "superconducting_temperature_K": 0.0, "superconducting_temperature_at_other_mu_star_K": {"0.10": 0.13, "0.16": 0}, "superconducting_temperature_anisotropic_K": 0.0, "sommerfeld_coefficient_with_phonon_enhancement_mJ_per_K2_per_mol_of_formula_units": 4.3, "states_of_both_spins_at_fermi_level_per_eV_per_atom": 0.27, "plasma_energy_eV": 4.1, "root_mean_square_fermi_speed_1e6_m_per_s": 0.69, "coupling_weighted_logarithmic_mean_phonon_energy_meV": 13, "coupling_weighted_root_mean_square_phonon_energy_meV": 16, "lambda_times_mean_square_phonon_energy_meV2": 79, "phonon_energy_below_which_half_of_lambda_lies_meV": 14, "highest_phonon_energy_meV": 27}, "structure": {"cell": {"a": 6.431, "b": 10.451, "c": 5.991}, "sites": [["Sr", "4c", 0, 0.2351, 0.25], ["Pd", "4c", 0, 0.9011, 0.25], ["Ga", "4c", 0, 0.6599, 0.25], ["Ga", "8e", 0.2804, 0, 0]], "relaxed_in": "r²SCAN", "starting_structure": "a calculated one from the Materials Project"}, "ground_state": {"method": "r²SCAN", "program": "dft", "energy_above_hull_meV_per_atom": 0, "magnetic_order": "none"}, "run_times": {"this_property": ["r²SCAN single point, 2 runs (10 atoms): 5 s (48 k-points) and 20 s (448 k-points) on 4 vCPUs (AMD EPYC).", "r²SCAN relaxation (10 atoms, 192 k-points, 3 steps): 9 s on 16 vCPUs (AMD EPYC).", "r²SCAN DFPT electron–phonon coupling with its ground state, Boltzmann resistivity and Eliashberg equations (10 atoms, 216 k-points, 8-point q-mesh, 4,096-point fine k- and q-mesh): 40 min on 60 vCPUs (AMD EPYC).", "Together these used 40 vCPU-hours."]}}